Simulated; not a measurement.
{"formula": "Tl4TeSe4", "space_group": "C2/m", "property": "optical response and colour of a metal", "method": {"name": "r²SCAN+rVV10", "program": "dft", "known_error": "In our tests on 21 metals, its reflectance near 633 nm missed the measured one by 4 percentage points in the median, but by 19 to 28 in copper, TiN and AuAl₂, and in an earlier test by 38 in VN."}, "notes": ["The spectrum is that of independent particles, without local fields or spin–orbit coupling. The free electrons' damping isn't calculated, but taken as 0.1 eV. The transitions between bands are smeared by 0.1 eV, and their lifetimes, which would smooth peaks and dips, are left out.", "A reflectance is a flat surface's at normal incidence, and the colour is that of its mirror reflection in daylight. They and ε are means over polarisations. The film is free-standing and has that mean ε, and the sunlight is AM1.5G. The sphere is far smaller than the wavelength, and a value for a range is a mean over photon energy."], "caution": "Some of these results are doubtful; see the notes after them.", "values": {"unscreened_plasma_energy_of_free_electrons_eV": null, "polarisation_of_plasmon_and_onset": "none, as they are those of the mean ε", "lowest_plasmon_eV": null, "interband_onset_eV": 0.62, "reflectance_percent": {"450 nm": 59, "550 nm": 54, "633 nm": 53, "650 nm": 53}, "permittivity_at_633_nm": {"ε1": 18, "ε2": 25}, "interband_ε2": {"0.5 eV": 0.34, "0.75 eV": 1.3, "1 eV": 2.8, "1.25 eV": 6.9, "1.5 eV": 15, "2 eV": 25, "3 eV": 21, "5 eV": 5.6}, "colour_CIELAB": {"L*": 78, "a*": 0, "b*": -4, "C*": 4}, "sunlight_absorbed_by_an_opaque_piece_percent": 49, "daylight_through_a_10_nm_film_percent": 15, "width_of_hyperbolic_range_eV": 0.0, "absorption_of_a_small_sphere_in_water_um2_per_um3": {"400 to 700 nm": 8.8, "700 to 1350 nm": 1.3}, "mean_interband_ε2_from_800_to_2500_nm": 5.0}, "structure": {"cell": {"a": 13.799, "b": 4.157, "c": 10.702, "beta": 121.57}, "sites": [["Tl", "4i", 0.1774, 0, 0.7515], ["Tl", "4i", 0.4197, 0, 0.6011], ["Te", "2a", 0, 0, 0], ["Se", "4i", 0.1777, 0, 0.2943], ["Se", "4i", 0.3884, 0, 0.0575]], "relaxed_in": "r²SCAN+rVV10", "starting_structure": "a calculated one from the Alexandria database"}, "ground_state": {"method": "r²SCAN+rVV10", "program": "dft", "energy_above_hull_meV_per_atom": 0, "magnetic_order": "none"}, "notes_on_the_results": {"notes": ["In this method it is a semimetal, whose few free carriers depend on how the Fermi level is smeared. Their plasma energy comes out about 0.1 eV, which is too rough to count as a value, and the plasmon gets none either.", "Up to 8 eV, the mean ε₂ of the transitions between bands has a local peak of 29 at 2.5 eV. It first reaches 1 at 0.62 eV.", "At 633 nm, depending on the polarisation, the reflectance runs from 52 to 54%, a contrast of 3 points by the unrounded values.", "The absorption of a small sphere of it in water has no strong, clear peak between 0.5 and 5 eV, but rises to 92 μm² per μm³ by 5 eV. The sphere's plasmon needs ε₁ near −3.5 and a small ε₂.", "From 2.66 eV to 2.72 eV, ε₁ is negative for one polarisation and positive for another. But to count as hyperbolic it has to be larger in size than ε₂ in both, and no such range is 0.05 eV wide. Within that stretch it comes nearest at 2.68 eV, where ε is −1.3 + 26i along b and 1.4 + 30i at 11° from c.", "The remaining notes are on the crystal's structure and ground state.", "The ground state's bands, in r²SCAN+rVV10, touch or overlap only slightly, and that functional can close a real gap."]}, "run_times": {"this_property": ["r²SCAN+rVV10 single point with independent-particle optics (9 atoms, 120 k-points, 60-point k-mesh for the optics, 137 bands, k·p interpolation between the k-points): 41 s on 4 vCPUs (AMD EPYC)."]}}